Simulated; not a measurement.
{"subject": "Diffusion of Au along the coincidence interface of Mo(110) with β-Si3N4(0001)", "series": ["Solutes and the host's own atoms diffusing along the coincidence interface of Mo(110) with β-Si3N4(0001), in which the moving element changes", "Diffusion of Au along interfaces of Mo (bcc), in which the liner or cap changes"], "method": "Plane-wave PAW r²SCAN, at a cutoff of 510 eV, with no spin–orbit coupling, zero-point energy, tunnelling or entropy. The periodic cell has 202 sites and one defect, 7.7 Å from its images. Its size is fixed, as are the atoms at its second interface, 13.0 Å away through the Mo and 12.1 Å on the other side. The perfect crystal's cell has 128 sites, and meshes that are about as dense. A learned potential proposed the defect's forms and the hops between them, some of several atoms at once, from 4.5 Å into the Mo, where heights are negative, to 1.0 Å beyond the interface. The guest wasn't tried on the sites of the Si3N4 or inside that, where it may lie lower. An optimiser of ours then relaxed on r²SCAN's forces the forms that might be lowest, and the forms and saddles of the lowest routes, aiming at 0.03 eV/Å, on 3 k-points and with a Gaussian smearing of 0.25 eV. Those runs had no spin. It passed by those of the host's hops that the potential, corrected by the case's DFT results, put about 0.3 eV or more under their route's top. For some lesser hop it found only a path that stays under the route's top, and no saddle. Hops in which atoms pass from site to site in a ring round the cell were left out. Each relaxed hop was traced from end to end, in steps that move no atom by more than about 1 Å, so a short one may have no points but its ends and its top. No frequencies were calculated. Each energy is a single point on 24 k-points, with a search for lower electronic states, extrapolated from a smearing of 0.15 eV. There the program solves a few k-points and interpolates to the rest, and the search's trials take a coarser mesh. The other methods are such single points on r²SCAN's deciding structures, on 24 k-points, scaled to their own volume of Mo: PBEsol (480 eV, lengths × 0.9932) and RPBE (480 eV, lengths × 1.008). Lengths, charges and moments are r²SCAN's. A route is a chain of hops that carries Au on without end, at least partly along the named direction, and its migration barrier is its highest point over that defect's lowest form. A guest and its vacancy or extra atom travel together, within about half the cell's width, so routes on which they part are left out. Each activation energy counts from the lowest state in its own cell, so where the interface binds the mover it can have a higher one than the crystal and still carry more. An activation energy adds the cost of forming that defect from the lowest state of Au in the same cell, with the host's atoms taken from or given to the perfect crystal.", "known_errors": "In random cases without a gap, a second search, twice as hard and on another potential, changed the easiest direction's value by 0.03 eV on average (2% of the mean value), and by over 0.1 eV in 4 of 32, and the other direction's by 0.02 eV on average (1% of the mean value), and by over 0.1 eV in 3 of 32. In tests, mostly of metals' grain boundaries, a new search in a cell of about twice the area changed the easiest direction's value by 0.15 eV on average (8% of the mean value), and by over 0.1 eV in 7 of 12, and the other direction's by 0.13 eV on average (6% of the mean value), and by over 0.1 eV in 3 of 11. One ordered boundary or interface at 0 K isn't a real one, which is more disordered and has many routes.", "lab_check": "This sort missed its lab check, of activation energies along wires' interfaces. Differences between liners or caps were off by 0.39 eV, or 128% of their measured size. Real liners and caps are often amorphous, and ours are crystals.", "clean_interface": {"method": "r²SCAN", "surface_cells_of_wire_and_partner": [15, 2], "angle_between_their_shortest_lattice_vectors_deg": 19.5, "wire_strain_percent": 0, "partner_principal_strains_percent": [3.6, 1.5], "wire_thickness_A": 13.0, "partner_thickness_A": 12.1, "wire_atoms_in_a_full_layer": 15, "wire_atoms_added_at_the_interface": 0, "wires_outer_layers": [{"atoms": 15, "spacing_from_the_partners_first_layer_A": 1.93}], "pairs_across_the_interface": {"Mo-N": {"shortest_A": 2.11, "within_2.7_A": {"pairs_per_nm2": 15.2, "mean_A": 2.3}}, "Mo-Si": {"shortest_A": 2.39, "within_3.18_A": {"pairs_per_nm2": 18.0, "mean_A": 2.68}}}, "work_of_parting_one_layer_within_the_wire_J_m2": 5.85, "found_by": "learned potentials' searches over translations and the number of the wire's atoms, with the lowest forms relaxed in r²SCAN. The orientation and termination were chosen, and the interface was kept sharp."}, "in_the_perfect_crystal": [{"defect": "Au on a site", "searched": {"PET-MAD": {"starts": 5, "forms": 1}, "r²SCAN": {"forms": 1}}, "forms": [{"form": "A", "Au": {"neighbours_A": {"Mo": [2.8, 2.8, 2.8, 2.8, 2.8, 2.8, 2.8, 2.8, 3.11, 3.11, 3.11, 3.11, 3.11, 3.11]}, "next_atom_beyond_those_A": 4.46, "Voronoi_volume_A3": 16.3, "from_the_nearest_Mo_site_A": 0.0, "Bader_charge_e": -1.15}, "over_the_lowest_form_eV": {"r²SCAN": 0.0}}], "lowest_form_over_the_lowest_state_of_Au_here_eV": {"r²SCAN": 0.0, "PBEsol": 0.0, "RPBE": 0.0}}, {"defect": "Au in place of Mo, with one Mo vacancy", "searched": {"PET-MAD": {"starts": 25, "forms": 6, "paths": 15}, "r²SCAN": {"forms": 2, "paths": 2}}, "forms": [{"form": "A", "Au": {"neighbours_A": {"Mo": [2.73, 2.73, 2.73, 2.85, 2.85, 2.86, 2.95, 2.95, 2.95, 3.01, 3.29, 3.29, 3.29]}, "next_atom_beyond_those_A": 4.22, "Voronoi_volume_A3": 18.1, "from_the_nearest_Mo_site_A": 0.28, "Bader_charge_e": -1.07}, "emptiest_Mo_site_before_it_was_emptied": {"neighbours_A": {"Mo": [2.73, 2.73, 2.73, 2.73, 2.73, 2.73, 2.73, 2.73, 3.15, 3.15, 3.15, 3.15, 3.15, 3.15]}, "next_atom_beyond_those_A": 4.46, "Voronoi_volume_A3": 15.6}, "nearest_atom_to_that_site_now_A": 2.45, "Au_to_that_A": 2.45, "over_the_lowest_form_eV": {"r²SCAN": 0.0}}, {"form": "B", "Au": {"neighbours_A": {"Mo": [2.79, 2.8, 2.8, 2.8, 2.8, 2.8, 2.81, 2.81, 3.09, 3.09, 3.09, 3.1, 3.13, 3.13]}, "next_atom_beyond_those_A": 4.44, "Voronoi_volume_A3": 16.4, "from_the_nearest_Mo_site_A": 0.03, "Bader_charge_e": -1.14}, "emptiest_Mo_site_before_it_was_emptied": {"neighbours_A": {"Mo": [2.73, 2.73, 2.73, 2.73, 2.73, 2.73, 2.73, 2.73, 3.15, 3.15, 3.15, 3.15, 3.15, 3.15]}, "next_atom_beyond_those_A": 4.46, "Voronoi_volume_A3": 15.6}, "nearest_atom_to_that_site_now_A": 2.68, "Au_to_that_A": 4.43, "over_the_lowest_form_eV": {"r²SCAN": 0.69}}], "lowest_form_over_the_lowest_state_of_Au_here_eV": {"r²SCAN": 2.37, "PBEsol": 2.31, "RPBE": 2.11}, "main_hops": [{"hop": 1, "between_forms": ["A", "A"], "atoms_that_move_A": [["Au", 2.17]], "Au_at_the_top": {"neighbours_A": {"Mo": [2.7, 2.7, 2.7, 2.7, 2.7, 2.7]}, "next_atom_beyond_those_A": 3.37, "Voronoi_volume_A3": 19.7, "Bader_charge_e": -0.93}, "top_over_its_two_ends_eV": {"r²SCAN": [0.65, 0.65]}, "top_over_the_lowest_form_eV": {"r²SCAN": 0.65}}, {"hop": 2, "between_forms": ["A", "B"], "atoms_that_move_A": [["Mo", 2.68]], "Mo_at_the_top": {"neighbours_A": {"Mo": [2.64, 2.64, 2.64, 2.72, 2.72, 2.81, 3.15, 3.15], "Au": [2.93]}, "next_atom_beyond_those_A": 3.61, "Voronoi_volume_A3": 18.8, "Bader_charge_e": 0.18}, "top_over_its_two_ends_eV": {"r²SCAN": [1.45, 0.76]}, "top_over_the_lowest_form_eV": {"r²SCAN": 1.45}}], "lowest_route_in_any_direction": {"hops_in_a_repeat": 7, "repeat_A": 2.74, "highest_hop": 2, "migration_barrier_eV": {"r²SCAN": 1.45, "PBEsol": 1.35, "RPBE": 1.3}}}, {"defect": "Au as an interstitial, or on a site beside an interstitial Mo atom", "not_calculated": "The learned potential put this defect's forms, and any routes that it found, over 1 eV above another's."}], "at_the_interface": [{"defect": "Au on a site", "searched": {"PET-MAD": {"starts": 46, "forms": 30}, "r²SCAN": {"forms": 1}}, "forms": [{"form": "A", "Au": {"height_A": -1.04, "neighbours_A": {"Si": [2.35], "Mo": [2.7, 2.74, 2.75, 2.82, 2.84, 2.87, 3.0, 3.05, 3.08, 3.12], "N": [3.12]}, "next_atom_beyond_those_A": 3.19, "Voronoi_volume_A3": 16.3, "from_the_nearest_Mo_site_A": 0.16, "Bader_charge_e": -1.44}, "over_the_lowest_form_eV": {"r²SCAN": 0.0}}], "lowest_form_over_the_lowest_state_of_Au_here_eV": {"r²SCAN": 0.0, "PBEsol": 0.0, "RPBE": 0.0}}, {"defect": "Au in place of Mo, with one Mo vacancy", "searched": {"PET-MAD": {"starts": 330, "forms": 331, "paths": 495}, "r²SCAN": {"forms": 49, "paths": 29, "further_tops_looked_at": 7}}, "forms": [{"form": "A", "Au": {"height_A": -1.08, "neighbours_A": {"Si": [2.33], "Mo": [2.69, 2.72, 2.78, 2.83, 2.87, 3.01, 3.04, 3.06, 3.09]}, "next_atom_beyond_those_A": 3.19, "Voronoi_volume_A3": 17.4, "from_the_nearest_Mo_site_A": 0.18, "Bader_charge_e": -1.4}, "emptiest_Mo_site_before_it_was_emptied": {"height_A": -0.81, "neighbours_A": {"N": [2.15, 2.15]}, "next_atom_beyond_those_A": 2.57, "Voronoi_volume_A3": 13.9}, "nearest_atom_to_that_site_now_A": 1.8, "Au_to_that_A": 2.58, "host_atoms_well_off_their_sites": 2, "over_the_lowest_form_eV": {"r²SCAN": 0.0}}, {"form": "B", "Au": {"height_A": -0.84, "neighbours_A": {"Mo": [2.72, 2.74, 2.75, 2.8, 3.12, 3.28], "Si": [2.72, 2.95], "N": [2.74, 3.15]}, "next_atom_beyond_those_A": 3.45, "Voronoi_volume_A3": 19.5, "from_the_nearest_Mo_site_A": 1.17, "Bader_charge_e": -0.73}, "emptiest_Mo_site_before_it_was_emptied": {"height_A": -1.04, "neighbours_A": {"N": [2.32], "Si": [2.51], "Mo": [2.59, 2.65, 2.66, 2.69, 2.7, 2.8]}, "next_atom_beyond_those_A": 3.11, "Voronoi_volume_A3": 15.3}, "nearest_atom_to_that_site_now_A": 1.45, "Au_to_that_A": 1.45, "host_atoms_well_off_their_sites": 1, "over_the_lowest_form_eV": {"r²SCAN": 1.0}}, {"form": "C", "Au": {"height_A": -0.76, "neighbours_A": {"Si": [2.4], "N": [2.46]}, "next_atom_beyond_those_A": 2.76, "Voronoi_volume_A3": 18.2, "from_the_nearest_Mo_site_A": 0.34, "Bader_charge_e": -0.96}, "emptiest_Mo_site_before_it_was_emptied": {"height_A": -0.87, "neighbours_A": {"N": [2.23, 2.56], "Si": [2.61, 2.66], "Mo": [2.72, 2.78, 2.8, 2.81, 2.84, 2.94]}, "next_atom_beyond_those_A": 3.13, "Voronoi_volume_A3": 14.8}, "nearest_atom_to_that_site_now_A": 2.05, "Au_to_that_A": 2.91, "over_the_lowest_form_eV": {"r²SCAN": 1.37}}, {"form": "D", "Au": {"height_A": -0.92, "neighbours_A": {"Si": [2.42], "N": [2.61], "Mo": [2.74, 2.74, 2.86, 2.86, 2.94, 2.98, 2.98]}, "next_atom_beyond_those_A": 3.15, "Voronoi_volume_A3": 18.6, "from_the_nearest_Mo_site_A": 0.31, "Bader_charge_e": -0.87}, "emptiest_Mo_site_before_it_was_emptied": {"height_A": -1.04, "neighbours_A": {"N": [2.29], "Mo": [2.62, 2.62, 2.7, 2.71, 2.8, 2.94, 2.98, 3.04], "Si": [2.67, 2.74]}, "next_atom_beyond_those_A": 3.2, "Voronoi_volume_A3": 15.0}, "nearest_atom_to_that_site_now_A": 2.21, "Au_to_that_A": 2.51, "over_the_lowest_form_eV": {"r²SCAN": 1.71}}, {"form": "E", "Au": {"height_A": -0.73, "neighbours_A": {"N": [2.34], "Si": [2.58, 3.06], "Mo": [2.81, 2.82, 2.87, 2.89, 3.0, 3.03]}, "next_atom_beyond_those_A": 3.28, "Voronoi_volume_A3": 18.8, "from_the_nearest_Mo_site_A": 0.51, "Bader_charge_e": -0.66}, "emptiest_Mo_site_before_it_was_emptied": {"height_A": -0.98, "neighbours_A": {"N": [2.14], "Si": [2.52], "Mo": [2.59, 2.65, 2.67, 2.68, 2.75, 2.86]}, "next_atom_beyond_those_A": 3.09, "Voronoi_volume_A3": 14.7}, "nearest_atom_to_that_site_now_A": 2.17, "Au_to_that_A": 2.17, "host_atoms_well_off_their_sites": 1, "over_the_lowest_form_eV": {"r²SCAN": 1.89}}], "lowest_form_over_the_lowest_state_of_Au_here_eV": {"r²SCAN": 0.69, "PBEsol": 0.82, "RPBE": 0.6}, "main_hops": [{"hop": 1, "between_forms": ["B", "E"], "atoms_that_move_A": [["Mo", 2.71], ["Mo", 2.67], ["Au", 2.17]], "Au_at_the_top": {"height_A": -0.98, "neighbours_A": {"Si": [2.67], "N": [2.73], "Mo": [2.74, 2.78, 2.84, 2.89, 2.89, 3.1, 3.11, 3.34]}, "next_atom_beyond_those_A": 3.57, "Voronoi_volume_A3": 19.9, "Bader_charge_e": -0.71}, "top_over_its_two_ends_eV": {"r²SCAN": [2.25, 1.36]}, "top_over_the_lowest_form_eV": {"r²SCAN": 3.25}}, {"hop": 2, "between_forms": ["one that isn't listed", "one that isn't listed"], "atoms_that_move_A": [["Mo", 2.75]], "Mo_at_the_top": {"height_A": -0.86, "neighbours_A": {"Mo": [2.37, 2.56, 2.83, 2.85], "N": [2.58, 2.86], "Au": [2.81], "Si": [2.9]}, "next_atom_beyond_those_A": 3.16, "Voronoi_volume_A3": 18.1, "Bader_charge_e": 0.4}, "top_over_the_lowest_form_eV": {"r²SCAN": 3.29}}, {"hop": 3, "between_forms": ["one that isn't listed", "one that isn't listed"], "atoms_that_move_A": [["Mo", 2.34]], "Mo_at_the_top": {"height_A": -1.89, "neighbours_A": {"Mo": [2.58, 2.64, 2.69, 2.73, 2.76, 3.2, 3.26], "Au": [2.78], "N": [2.96], "Si": [3.25]}, "next_atom_beyond_those_A": 3.28, "Voronoi_volume_A3": 18.6, "Bader_charge_e": 0.28}, "top_over_the_lowest_form_eV": {"r²SCAN": 3.32}}, {"hop": 4, "between_forms": ["one that isn't listed", "one that isn't listed"], "atoms_that_move_A": [["Mo", 2.64]], "Mo_at_the_top": {"height_A": -1.16, "neighbours_A": {"N": [2.29], "Mo": [2.5, 2.51, 2.61], "Si": [2.62, 2.84], "Au": [2.92]}, "next_atom_beyond_those_A": 3.0, "Voronoi_volume_A3": 17.6, "Bader_charge_e": 0.38}, "top_over_the_lowest_form_eV": {"r²SCAN": 3.33}}, {"hop": 5, "between_forms": ["C", "D"], "atoms_that_move_A": [["Mo", 3.19]], "Mo_at_the_top": {"height_A": -1.32, "neighbours_A": {"N": [2.3], "Mo": [2.42, 2.51, 2.64], "Si": [2.53, 2.94], "Au": [2.76]}, "next_atom_beyond_those_A": 2.98, "Voronoi_volume_A3": 17.1, "Bader_charge_e": 0.3}, "top_over_its_two_ends_eV": {"r²SCAN": [2.01, 1.67]}, "top_over_the_lowest_form_eV": {"r²SCAN": 3.38}}], "lowest_route_along_[-111]": {"hops_in_a_repeat": 33, "repeat_A": {"[-111]": 13.64, "[1-12]": 7.72}, "highest_hop": 5, "migration_barrier_eV": {"r²SCAN": 3.38, "PBEsol": 3.42, "RPBE": 3.01}}, "lowest_route_along_[1-12]": {"hops_in_a_repeat": 33, "repeat_A": {"[-111]": 13.64, "[1-12]": 7.72}, "highest_hop": 5, "migration_barrier_eV": {"r²SCAN": 3.38, "PBEsol": 3.42, "RPBE": 3.01}}}, {"defect": "Au as an interstitial, or on a site beside an interstitial Mo atom", "searched": {"PET-MAD": {"starts": 308, "forms": 103, "paths": 851}, "r²SCAN": {"forms": 26, "paths": 19, "further_tops_looked_at": 17}}, "forms": [{"form": "A", "Au": {"height_A": -1.04, "neighbours_A": {"Si": [2.33], "Mo": [2.68, 2.73, 2.79, 2.85, 2.86, 2.87, 2.89, 2.91, 3.02], "N": [2.91]}, "next_atom_beyond_those_A": 3.17, "Voronoi_volume_A3": 16.0, "from_the_nearest_Mo_site_A": 0.31, "Bader_charge_e": -1.41}, "Mo_atom_farthest_off_a_site": {"height_A": 0.84, "neighbours_A": {"N": [2.22, 2.24, 2.3], "Mo": [2.46, 2.5], "Si": [2.67, 2.74]}, "next_atom_beyond_those_A": 2.85, "Voronoi_volume_A3": 14.2, "from_the_nearest_Mo_site_A": 2.31}, "Au_to_that_A": 2.85, "host_atoms_well_off_their_sites": 1, "over_the_lowest_form_eV": {"r²SCAN": 0.0}}, {"form": "B", "Au": {"height_A": -1.05, "neighbours_A": {"Mo": [2.7, 2.74, 2.75, 2.8, 2.81, 2.82, 2.97, 3.04, 3.06, 3.18], "N": [2.79, 3.23, 3.35]}, "next_atom_beyond_those_A": 3.55, "Voronoi_volume_A3": 17.4, "from_the_nearest_Mo_site_A": 0.32, "Bader_charge_e": -0.84}, "Mo_atom_farthest_off_a_site": {"height_A": 0.86, "neighbours_A": {"N": [2.11, 2.24, 2.34], "Mo": [2.45, 2.47], "Si": [2.71]}, "next_atom_beyond_those_A": 2.78, "Voronoi_volume_A3": 14.0, "from_the_nearest_Mo_site_A": 2.35}, "Au_to_that_A": 4.49, "host_atoms_well_off_their_sites": 1, "over_the_lowest_form_eV": {"r²SCAN": 0.03}}, {"form": "C", "Au": {"height_A": 1.16, "neighbours_A": {"Si": [2.47, 2.62, 2.84], "N": [2.51, 2.53, 2.75, 2.78, 3.06], "Mo": [2.64, 2.81, 2.96]}, "next_atom_beyond_those_A": 3.12, "Voronoi_volume_A3": 16.2, "from_the_nearest_Mo_site_A": 2.54, "Bader_charge_e": -0.38}, "over_the_lowest_form_eV": {"r²SCAN": 0.28}}, {"form": "D", "Au": {"height_A": 1.02, "neighbours_A": {"N": [2.66, 2.7, 2.77, 2.8, 2.82, 2.86], "Mo": [2.67, 2.69, 2.78, 3.28], "Si": [2.78, 2.81, 2.83, 3.0, 3.08, 3.15]}, "next_atom_beyond_those_A": 3.69, "Voronoi_volume_A3": 16.3, "from_the_nearest_Mo_site_A": 2.54, "Bader_charge_e": -0.3}, "over_the_lowest_form_eV": {"r²SCAN": 0.65}}, {"form": "E", "Au": {"height_A": 0.43, "neighbours_A": {"N": [2.13, 2.6, 2.76], "Mo": [2.47, 2.56, 2.56], "Si": [2.64, 2.79, 2.84]}, "next_atom_beyond_those_A": 2.88, "Voronoi_volume_A3": 14.2, "from_the_nearest_Mo_site_A": 2.03, "Bader_charge_e": -0.47}, "over_the_lowest_form_eV": {"r²SCAN": 2.4}}, {"form": "F", "Au": {"height_A": 0.45, "neighbours_A": {"N": [2.32, 2.48, 2.6, 2.91], "Si": [2.39, 2.57, 2.82], "Mo": [2.4, 2.82]}, "next_atom_beyond_those_A": 2.98, "Voronoi_volume_A3": 14.7, "from_the_nearest_Mo_site_A": 1.44, "Bader_charge_e": -0.46}, "host_atoms_well_off_their_sites": 1, "over_the_lowest_form_eV": {"r²SCAN": 3.36}}], "lowest_form_over_the_lowest_state_of_Au_here_eV": {"r²SCAN": 1.52, "PBEsol": 1.51, "RPBE": 1.51}, "main_hops": [{"hop": 1, "between_forms": ["C", "F"], "atoms_that_move_A": [["Au", 3.69], ["Mo", 0.88]], "Au_at_the_top": {"height_A": 0.34, "neighbours_A": {"N": [2.21, 2.61, 2.82], "Si": [2.4, 2.41], "Mo": [2.43, 2.56, 2.57]}, "next_atom_beyond_those_A": 3.01, "Voronoi_volume_A3": 14.9, "Bader_charge_e": -0.67}, "top_over_its_two_ends_eV": {"r²SCAN": [3.65, 0.58]}, "top_over_the_lowest_form_eV": {"r²SCAN": 3.94}}, {"hop": 2, "between_forms": ["D", "E"], "atoms_that_move_A": [["Au", 4.67]], "Au_at_the_top": {"height_A": 0.25, "neighbours_A": {"N": [2.1, 2.56], "Mo": [2.39, 2.54, 2.56], "Si": [2.43, 2.64]}, "next_atom_beyond_those_A": 2.83, "Voronoi_volume_A3": 14.2, "Bader_charge_e": -0.49}, "top_over_its_two_ends_eV": {"r²SCAN": [3.42, 1.67]}, "top_over_the_lowest_form_eV": {"r²SCAN": 4.07}}], "lowest_route_along_[-111]": {"hops_in_a_repeat": 10, "repeat_A": {"[-111]": 13.64, "[1-12]": 0.0}, "highest_hop": 2, "migration_barrier_eV": {"r²SCAN": 4.07, "PBEsol": 4.16, "RPBE": 3.78}}, "lowest_route_along_[1-12]": {"hops_in_a_repeat": 11, "repeat_A": {"[-111]": 0.0, "[1-12]": 7.72}, "highest_hop": 1, "migration_barrier_eV": {"r²SCAN": 3.94, "PBEsol": 3.95, "RPBE": 3.55}}}], "result": {"in the perfect crystal": {"carried_in_r²SCAN_by": "Au in place of Mo, with one Mo vacancy", "activation_energy_eV": {"r²SCAN": 3.82, "PBEsol": 3.66, "RPBE": 3.4}}, "along [-111]": {"carried_in_r²SCAN_by": "Au in place of Mo, with one Mo vacancy", "activation_energy_eV": {"r²SCAN": 4.07, "PBEsol": 4.24, "RPBE": 3.61}}, "along [1-12]": {"carried_in_r²SCAN_by": "Au in place of Mo, with one Mo vacancy", "activation_energy_eV": {"r²SCAN": 4.07, "PBEsol": 4.24, "RPBE": 3.61}}, "segregation_energy_eV_negative_if_bound": {"r²SCAN": -1.71, "PBEsol": -1.53, "RPBE": -1.51}, "easiest_top_over_the_lowest_state_in_the_perfect_crystal_eV": {"r²SCAN": 2.36, "PBEsol": 2.71, "RPBE": 2.1}, "easiest_direction_less_the_perfect_crystal_eV": {"r²SCAN": 0.25, "PBEsol": 0.58, "RPBE": 0.21}, "agreement": "The methods agree on the sign. In r²SCAN, PBEsol and RPBE the activation energy is higher along the interface. They span 0.37 eV, or 64% of the largest.", "with_the_segregation_energy_counted": {"about": "That difference plus the segregation energy is the change in the activation energy of the flux of Au, while it's dilute and in equilibrium with the perfect crystal. A strongly bound one soon fills its sites, and then gains less.", "easiest_direction_less_the_perfect_crystal_eV": {"r²SCAN": -1.46, "PBEsol": -0.95, "RPBE": -1.3}, "agreement": "The methods agree on the sign. In r²SCAN, PBEsol and RPBE that flux has a lower activation energy along the interface. They span 0.51 eV, or 35% of the largest."}, "log10_rates": {"about": "The common logarithm of (kT/h) exp(−E/kT), per second, with that activation energy as E. The prefactor is assumed, and entropies and correlation are left out, so it may be off by a few powers of ten.", "at_100_C": {"easiest direction": {"r²SCAN": -42.1, "PBEsol": -44.4, "RPBE": -35.9, "spread": 8.5}, "perfect crystal": {"r²SCAN": -38.7, "PBEsol": -36.5, "RPBE": -33.0, "spread": 5.7}}, "at_400_C": {"easiest direction": {"r²SCAN": -17.3, "PBEsol": -18.6, "RPBE": -13.9, "spread": 4.7}, "perfect crystal": {"r²SCAN": -15.5, "PBEsol": -14.3, "RPBE": -12.3, "spread": 3.2}}}}, "structures": {"of": "Au in place of Mo, with one Mo vacancy, at the interface, relaxed in r²SCAN", "cell_A": [[0.0, 7.7175, 0.0], [-13.6428, 0.0, 0.0], [-1.589, -1.1952, 25.0863]], "interface_at_z_A": 12.54, "symbols": "Si Si Si N N N N Si Si Si N N N N Si Si Si N N N N Si Si Si N N N N Mo Mo Mo Mo Mo Mo Mo Mo Mo Mo Mo Mo Mo Mo Mo Si Si Si N N N N Si Si Si N N N N Si Si Si N N N N Si Si Si N N N N Si Si Si N N N N Si Si Si N N N N Si Si Si N N N N Si Si Si N N N N Si Si Si N N N N Si Si Si N N N N Si Si Si N N N N Si Si Si N N N N Mo Mo Mo Mo Mo Mo Mo Mo Mo Mo Mo Mo Mo Mo Mo Mo Mo Mo Mo Mo Mo Mo Mo Mo Mo Mo Mo Mo Mo Mo Mo Mo Mo Mo Mo Mo Mo Mo Mo Mo Mo Mo Mo Mo Mo Mo Mo Mo Mo Mo Mo Mo Mo Mo Mo Mo Mo Mo Mo Mo Mo Mo Mo Mo Mo Mo Mo Mo Mo Mo Mo Mo Mo Au", "lowest_form_A": [[9.63, -4.1, 22.18], [-1.19, -5.26, 22.12], [12.06, -2.25, 22.22], [11.38, -3.87, 22.22], [2.11, -6.22, 22.03], [4.59, -2.75, 22.1], [0.18, -2.31, 22.12], [2.8, -7.81, 22.19], [5.65, -1.38, 22.23], [5.24, -6.07, 22.21], [4.56, -7.69, 22.33], [8.88, -2.52, 22.06], [11.42, -6.69, 22.07], [7.01, -6.26, 22.09], [4.11, -3.5, 23.59], [1.15, -2.23, 23.54], [1.59, -5.35, 23.43], [2.31, -3.69, 23.6], [11.53, -1.48, 23.74], [9.19, -5.05, 23.57], [-0.11, -5.2, 23.43], [10.86, -7.47, 23.51], [8.02, -6.38, 23.5], [8.47, -1.66, 23.51], [9.13, -7.75, 23.43], [4.64, -5.18, 23.58], [2.15, -8.51, 23.64], [6.74, -1.38, 23.62], [0.75, -1.39, 0.42], [13.55, -6.65, 0.54], [12.49, -4.07, 0.39], [3.42, -1.67, 0.67], [2.6, -6.6, 0.42], [1.51, -4.14, 0.4], [6.21, -1.46, 0.73], [5.22, -6.84, 0.3], [4.5, -4.03, 0.4], [8.9, -1.39, 0.49], [7.96, -6.63, 0.38], [7.21, -4.07, 0.36], [11.67, -1.36, 0.4], [10.69, -6.55, 0.6], [9.84, -3.82, 0.47], [9.55, -4.24, 13.53], [-1.18, -5.43, 13.29], [12.0, -2.38, 13.64], [11.3, -4.01, 13.43], [2.08, -6.3, 13.31], [4.43, -2.74, 13.51], [0.05, -2.54, 13.64], [2.74, -8.02, 13.56], [5.58, -1.41, 13.58], [5.11, -6.12, 13.59], [4.47, -7.76, 13.66], [8.91, -2.63, 13.52], [11.42, -6.91, 13.32], [6.84, -6.4, 13.47], [3.96, -3.66, 14.9], [1.14, -2.49, 14.95], [1.49, -5.5, 14.8], [2.21, -3.88, 14.82], [11.49, -1.48, 15.01], [9.04, -5.02, 14.97], [-0.27, -5.42, 14.85], [10.82, -7.6, 14.82], [7.94, -6.38, 14.84], [8.36, -1.69, 14.86], [9.04, -7.78, 14.7], [4.71, -5.24, 15.02], [2.18, -1.07, 15.01], [6.6, -1.48, 14.98], [9.57, -4.11, 16.37], [12.39, -5.35, 16.29], [12.05, -2.32, 16.43], [11.34, -3.93, 16.32], [2.01, -6.32, 16.29], [4.48, -2.83, 16.37], [0.18, -2.45, 16.42], [2.75, -7.91, 16.4], [5.57, -1.44, 16.41], [5.24, -6.12, 16.42], [4.52, -7.73, 16.4], [8.82, -2.51, 16.35], [11.32, -6.75, 16.29], [7.0, -6.33, 16.34], [4.0, -3.66, 17.81], [1.19, -2.43, 17.84], [1.51, -5.46, 17.74], [2.23, -3.85, 17.79], [11.56, -1.44, 17.84], [9.08, -4.93, 17.82], [-0.26, -5.34, 17.74], [10.81, -7.56, 17.76], [8.01, -6.33, 17.78], [8.33, -1.64, 17.78], [9.05, -7.75, 17.74], [4.77, -5.25, 17.85], [2.24, -1.01, 17.85], [6.57, -1.46, 17.84], [9.6, -4.08, 19.26], [12.41, -5.3, 19.2], [12.07, -2.27, 19.3], [11.36, -3.88, 19.25], [2.03, -6.28, 19.2], [4.52, -2.82, 19.25], [0.2, -2.39, 19.28], [2.78, -7.88, 19.28], [5.59, -1.41, 19.29], [5.27, -6.1, 19.29], [4.54, -7.7, 19.32], [8.83, -2.49, 19.23], [11.35, -6.72, 19.2], [7.03, -6.28, 19.23], [4.03, -3.64, 20.7], [1.21, -2.37, 20.7], [1.54, -5.4, 20.62], [2.26, -3.79, 20.72], [11.56, -1.42, 20.74], [9.12, -4.92, 20.7], [-0.23, -5.28, 20.63], [10.84, -7.54, 20.65], [8.03, -6.3, 20.66], [8.36, -1.63, 20.66], [9.08, -7.73, 20.68], [4.78, -5.24, 20.73], [2.28, -8.68, 20.74], [6.6, -1.41, 20.73], [13.48, -2.73, 2.61], [12.58, -0.17, 2.68], [11.68, -5.26, 2.66], [2.57, -2.8, 2.69], [1.67, -0.19, 2.65], [0.75, -5.31, 2.7], [5.34, -2.78, 2.75], [4.4, -0.15, 2.68], [3.5, -5.35, 2.58], [8.06, -2.73, 2.73], [7.15, -7.81, 2.72], [6.24, -5.3, 2.61], [10.77, -2.69, 2.68], [9.84, -0.15, 2.68], [8.95, -5.26, 2.68], [12.59, -3.99, 4.91], [11.69, -1.42, 4.91], [10.78, -6.57, 4.92], [1.67, -4.02, 4.91], [0.77, -1.44, 4.9], [-0.14, -6.57, 4.89], [4.41, -4.03, 4.9], [3.49, -1.44, 4.91], [2.59, -6.59, 4.9], [7.15, -4.01, 4.92], [6.22, -1.43, 4.92], [5.31, -6.58, 4.89], [9.88, -3.99, 4.92], [8.95, -1.43, 4.92], [8.06, -6.57, 4.9], [11.71, -5.27, 7.14], [10.79, -2.68, 7.14], [9.9, -7.83, 7.17], [0.78, -5.27, 7.13], [-0.14, -2.71, 7.16], [12.6, -7.83, 7.16], [3.51, -5.28, 7.12], [2.6, -2.71, 7.13], [1.68, -7.85, 7.13], [6.26, -5.27, 7.13], [5.33, -2.71, 7.14], [4.42, -7.84, 7.12], [8.99, -5.26, 7.13], [8.06, -2.68, 7.14], [7.15, -7.84, 7.13], [10.78, -6.55, 9.46], [9.93, -3.93, 9.28], [8.95, -1.4, 9.39], [-0.16, -6.5, 9.4], [12.61, -3.95, 9.39], [11.72, -1.38, 9.45], [2.61, -6.52, 9.33], [1.69, -3.98, 9.4], [0.8, -1.4, 9.33], [5.36, -6.53, 9.35], [4.42, -3.98, 9.34], [3.51, -1.43, 9.36], [8.06, -6.61, 9.35], [7.18, -3.97, 9.34], [6.25, -1.41, 9.35], [10.7, -10.38, 11.57], [7.99, -2.52, 11.62], [12.61, -7.81, 11.62], [10.05, -7.81, 11.7], [1.66, -7.76, 11.45], [0.78, -5.31, 11.55], [0.04, -2.6, 11.6], [4.51, -7.84, 11.41], [3.47, -5.31, 11.6], [2.7, -2.63, 11.62], [7.24, -7.72, 11.65], [6.23, -5.25, 11.52], [5.35, -2.85, 11.56], [9.01, -5.19, 11.47]], "top_of_the_easiest_route_A": [[9.63, -4.1, 22.18], [-1.19, -5.26, 22.12], [12.06, -2.25, 22.22], [11.38, -3.87, 22.22], [2.11, -6.22, 22.03], [4.59, -2.75, 22.1], [0.18, -2.31, 22.12], [2.8, -7.81, 22.19], [5.65, -1.38, 22.23], [5.24, -6.07, 22.21], [4.56, -7.69, 22.33], [8.88, -2.52, 22.06], [11.42, -6.69, 22.07], [7.01, -6.26, 22.09], [4.11, -3.5, 23.59], [1.15, -2.23, 23.54], [1.59, -5.35, 23.43], [2.31, -3.69, 23.6], [11.53, -1.48, 23.74], [9.19, -5.05, 23.57], [-0.11, -5.2, 23.43], [10.86, -7.47, 23.51], [8.02, -6.38, 23.5], [8.47, -1.66, 23.51], [9.13, -7.75, 23.43], [4.64, -5.18, 23.58], [2.15, -8.51, 23.64], [6.74, -1.38, 23.62], [0.75, -1.39, 0.42], [13.55, -6.65, 0.54], [12.49, -4.07, 0.39], [3.42, -1.67, 0.67], [2.6, -6.6, 0.42], [1.51, -4.14, 0.4], [6.21, -1.46, 0.73], [5.22, -6.84, 0.3], [4.5, -4.03, 0.4], [8.9, -1.39, 0.49], [7.96, -6.63, 0.38], [7.21, -4.07, 0.36], [11.67, -1.36, 0.4], [10.69, -6.55, 0.6], [9.84, -3.82, 0.47], [9.64, -3.98, 13.44], [-0.55, -4.38, 13.54], [12.23, -1.94, 13.54], [11.42, -3.7, 13.31], [2.1, -6.3, 13.36], [4.49, -2.72, 13.53], [0.08, -2.75, 13.81], [2.75, -8.0, 13.59], [5.61, -1.38, 13.58], [5.14, -6.1, 13.58], [4.49, -7.73, 13.66], [8.9, -2.4, 13.47], [11.06, -6.87, 13.19], [6.9, -6.34, 13.43], [4.04, -3.64, 14.91], [1.23, -2.5, 15.04], [1.61, -5.49, 14.87], [2.3, -3.87, 14.88], [11.6, -1.28, 14.98], [9.1, -4.86, 14.88], [-0.14, -5.26, 14.97], [10.77, -7.45, 14.82], [7.98, -6.24, 14.82], [8.36, -1.57, 14.89], [9.02, -7.66, 14.82], [4.75, -5.23, 15.01], [2.22, -1.05, 15.04], [6.61, -1.43, 15.0], [9.62, -4.02, 16.33], [12.42, -5.26, 16.32], [12.11, -2.21, 16.39], [11.39, -3.82, 16.27], [2.06, -6.31, 16.35], [4.53, -2.81, 16.39], [0.23, -2.39, 16.47], [2.8, -7.9, 16.44], [5.6, -1.41, 16.42], [5.28, -6.09, 16.42], [4.56, -7.7, 16.41], [8.87, -2.42, 16.34], [11.32, -6.63, 16.3], [7.04, -6.22, 16.33], [4.02, -3.64, 17.82], [1.22, -2.4, 17.88], [1.54, -5.44, 17.77], [2.26, -3.83, 17.81], [11.6, -1.37, 17.82], [9.11, -4.86, 17.78], [-0.24, -5.3, 17.78], [10.84, -7.49, 17.75], [8.04, -6.26, 17.76], [8.37, -1.58, 17.79], [9.08, -7.69, 17.76], [4.79, -5.23, 17.85], [2.29, -1.0, 17.88], [6.6, -1.42, 17.85], [9.62, -4.04, 19.24], [12.42, -5.26, 19.22], [12.08, -2.23, 19.28], [11.38, -3.84, 19.24], [2.04, -6.27, 19.22], [4.55, -2.8, 19.26], [0.21, -2.36, 19.3], [2.81, -7.86, 19.3], [5.61, -1.39, 19.3], [5.29, -6.07, 19.29], [4.57, -7.68, 19.33], [8.85, -2.45, 19.23], [11.36, -6.68, 19.21], [7.05, -6.24, 19.22], [4.04, -3.63, 20.7], [1.22, -2.36, 20.71], [1.54, -5.39, 20.63], [2.26, -3.78, 20.72], [11.57, -1.41, 20.73], [9.12, -4.9, 20.68], [-0.22, -5.26, 20.64], [10.84, -7.52, 20.65], [8.04, -6.28, 20.66], [8.37, -1.61, 20.67], [9.08, -7.71, 20.68], [4.78, -5.23, 20.73], [2.29, -8.68, 20.75], [6.61, -1.4, 20.74], [13.47, -2.75, 2.6], [12.57, -0.19, 2.67], [11.67, -5.28, 2.65], [2.56, -2.82, 2.68], [1.66, -0.21, 2.64], [0.74, -5.34, 2.7], [5.32, -2.8, 2.75], [4.39, -0.18, 2.68], [3.48, -5.37, 2.58], [8.04, -2.76, 2.72], [7.13, -7.83, 2.72], [6.22, -5.32, 2.6], [10.75, -2.72, 2.68], [9.82, -0.17, 2.67], [8.93, -5.28, 2.68], [12.57, -4.04, 4.89], [11.66, -1.47, 4.89], [10.74, -6.62, 4.89], [1.65, -4.07, 4.88], [0.74, -1.48, 4.88], [-0.16, -6.63, 4.89], [4.37, -4.07, 4.9], [3.46, -1.48, 4.91], [2.56, -6.64, 4.9], [7.11, -4.06, 4.92], [6.19, -1.48, 4.92], [5.27, -6.62, 4.89], [9.84, -4.05, 4.89], [8.92, -1.48, 4.91], [8.01, -6.61, 4.88], [11.64, -5.36, 7.09], [10.74, -2.77, 7.11], [9.82, -7.9, 7.1], [0.76, -5.35, 7.1], [-0.16, -2.77, 7.09], [12.56, -7.91, 7.1], [3.45, -5.34, 7.13], [2.53, -2.77, 7.15], [1.64, -7.94, 7.14], [6.2, -5.33, 7.12], [5.27, -2.77, 7.13], [4.37, -7.92, 7.12], [8.94, -5.33, 7.13], [8.03, -2.77, 7.14], [7.11, -7.91, 7.14], [10.71, -6.63, 9.38], [9.86, -4.04, 9.45], [8.9, -1.5, 9.42], [-0.2, -6.66, 9.36], [12.6, -4.16, 9.22], [11.57, -1.44, 9.26], [2.56, -6.63, 9.33], [1.62, -4.06, 9.46], [0.65, -1.54, 9.46], [5.3, -6.62, 9.32], [4.37, -4.06, 9.35], [3.46, -1.53, 9.38], [8.0, -6.66, 9.31], [7.09, -4.05, 9.3], [6.22, -1.5, 9.35], [9.84, -7.7, 11.68], [8.83, -5.29, 11.43], [8.0, -2.7, 11.65], [11.52, -5.49, 11.71], [1.74, -7.88, 11.42], [0.68, -5.43, 11.55], [-1.64, -2.94, 11.22], [4.47, -7.87, 11.41], [3.41, -5.37, 11.59], [2.68, -2.68, 11.62], [7.17, -7.81, 11.62], [6.21, -5.31, 11.48], [5.32, -2.86, 11.55], [12.69, -8.04, 11.75]]}, "run_times": ["search for forms and paths on the learned potential PET-MAD, 33 runs (127 to 203 atoms): 2 to 2,758 s each on 8 vCPUs (AMD EPYC, AMD EPYC 9755, Intel Xeon).", "search for forms and paths on the learned potential PET-MAD, 4 runs (201 to 203 atoms): 62 to 15,847 s each on 16 vCPUs (AMD EPYC, AMD EPYC 9755).", "force constants on the learned potential PET-MAD, from which DFT's optimiser starts, 28 runs (201 to 203 atoms): 59 to 630 s each on 8 vCPUs (AMD EPYC, AMD EPYC 9755, Intel Xeon).", "r²SCAN relaxations of forms, paths and saddles in the DFT code, 39 runs (201 to 203 atoms): 12 to 549 s each on one H100.", "r²SCAN single point, with a search for lower electronic states, in the DFT code, 24 runs (127 to 203 atoms): 34 to 67 s each on one H100.", "PBEsol stresses of the perfect crystal, for its lattice, in the DFT code (1 atoms): 5 s on 16 vCPUs (AMD EPYC).", "PBEsol single point, with a search for lower electronic states, in the DFT code, 11 runs (127 to 203 atoms): 25 to 34 s each on one H100.", "RPBE stresses of the perfect crystal, for its lattice, in the DFT code (1 atoms): 4 s on 16 vCPUs (AMD EPYC).", "RPBE single point, with a search for lower electronic states, in the DFT code, 11 runs (127 to 203 atoms): 19 to 36 s each on one H100.", "r²SCAN single point, with a search for lower electronic states, in the DFT code (202 atoms): 45 s on one H200.", "PBEsol single point, with a search for lower electronic states, in the DFT code (202 atoms): 24 s on one H200.", "RPBE single point, with a search for lower electronic states, in the DFT code (202 atoms): 27 s on one H200.", "r²SCAN relaxations of forms, paths and saddles in the DFT code, 5 runs (127 to 128 atoms): 685 to 2,073 s each on 8 vCPUs (AMD EPYC 9755).", "r²SCAN single point, with a search for lower electronic states, in the DFT code (128 atoms): 387 s on 16 vCPUs (AMD EPYC).", "PBEsol single point, with a search for lower electronic states, in the DFT code (128 atoms): 217 s on 16 vCPUs (AMD EPYC).", "RPBE single point, with a search for lower electronic states, in the DFT code (128 atoms): 160 s on 16 vCPUs (AMD EPYC)."]}